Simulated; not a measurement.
{"formula": "ZrTi4Rh", "space_group": "C2/m", "property": "magnetic ordering temperature, exchange couplings and magnons", "method": {"name": "r²SCAN linear response, with a classical Monte Carlo", "program": "The DFT code and UppASD 6.0.2"}, "notes": ["The spins are turned slightly, with all the electrons free to relax, and the energy is mapped on E = −Σ J e·e over pairs of unit vectors, so a positive J favours parallel spins.", "The Curie–Weiss temperature is much rougher than an ordering temperature, and can have the wrong sign where couplings compete.", "A coupling's neighbours are the number of such pairs that an atom of its first site has, on average.", "An element's sites are numbered as they come in the structure."], "caution": "Some of these results are doubtful; see the notes after them.", "structure": {"cell": {"a": 9.755, "b": 4.573, "c": 5.539, "beta": 122.79}, "sites": [["Zr", "2a", 0, 0, 0], ["Ti", "4i", 0.3004, 0, 0.6612], ["Ti", "4i", 0.3435, 0, 0.1862], ["Rh", "2c", 0, 0, 0.5]], "relaxed_in": "r²SCAN", "starting_structure": "a calculated one from the Alexandria database"}, "values": {"neel_temperature_K": 52, "mean_field_temperature_K": 77, "curie_weiss_temperature_K": -45, "model_keeps_the_order": true, "magnon_bandwidth_meV": 145, "fastest_magnon_speed_km_per_s": 41, "slowest_magnon_speed_km_per_s": 20, "mean_spins_with_what_they_induce_μB": {"Ti1": 0.31, "Ti2": 0.33}, "chief_couplings": [{"pair": "Ti1–Ti2", "distance_Å": 2.7, "neighbours": 1, "spins": "parallel", "J_meV": -0.01}, {"pair": "Ti1–Ti2", "distance_Å": 2.88, "neighbours": 1, "spins": "parallel", "J_meV": 1.1}, {"pair": "Ti1–Ti2", "distance_Å": 3.03, "neighbours": 2, "spins": "opposed", "J_meV": -6.2}, {"pair": "Ti1–Ti2", "distance_Å": 3.1, "neighbours": 1, "spins": "opposed", "J_meV": 1.44}, {"pair": "Ti1–Ti1", "distance_Å": 2.74, "neighbours": 2, "spins": "opposed", "J_meV": 0.51}, {"pair": "Ti1–Ti1", "distance_Å": 3.66, "neighbours": 1, "spins": "opposed", "J_meV": -1.58}, {"pair": "Ti1–Ti1", "distance_Å": 5.12, "neighbours": 1, "spins": "opposed", "J_meV": 1.12}, {"pair": "Ti2–Ti2", "distance_Å": 2.96, "neighbours": 2, "spins": "opposed", "J_meV": -2.64}, {"pair": "Ti2–Ti2", "distance_Å": 3.15, "neighbours": 1, "spins": "opposed", "J_meV": -1.92}]}, "ground_state": {"method": "r²SCAN", "program": "dft", "energy_above_hull_meV_per_atom": 67, "magnetic_order": "antiferromagnetic", "kind_of_order_is_decided_in_this_method": false}, "notes_on_the_results": {"notes": ["The state that began with all its spins parallel has lost its moments, and lies 2.2 meV per spin above this order in r²SCAN, which is far less than parallel spins do in the model. So its spins don't follow the model, and none of these values can be relied on.", "In this calculation it is a metal.", "All of one atom's couplings add up to: Ti1 +18.1, Ti2 +21.6 meV. In such a sum each counts as positive where it favours this order. The model fades them out between 12 and 24 Å, and each sum is of the faded ones, though the chief couplings are given whole. Couplings that aren't listed change these sums markedly. In the model, parallel spins lie 16 meV per spin above this order, with the structure held.", "In the model this order is stable against every small turn, so no spiral, canting or other order lies lower.", "Moments this small change their size as they turn, which the model leaves out, so the temperatures may be wrong by a factor of two or more. Couplings that oppose this order cancel 35% of those that favour it. The Monte Carlo's figure is sensitive to errors in that share.", "The magnons are from linear spin-wave theory without anisotropy. The higher magnons would be broadened by the electrons' spin flips. The model holds these small moments at a fixed size, so its magnons may be far off.", "The response is on a k-mesh of 972 points, with a smearing of 0.1 eV.", "A metal's distant couplings converge slowly. In our test on 142 metals of up to 16 atoms, by the force theorem, a k-mesh 1.5 times as fine, with the couplings faded out by 36 Å, changed the mean-field temperature by a median 1%. It changed those stiffnesses and magnon speeds that we would give as values by a median 3%, and one in ten by over 14%, and it reversed the order's stability against small turns in 9 of the metals.", "The remaining notes are on the crystal's structure and ground state.", "The magnetic order is undecided, since the lowest states are too close to rank with confidence. DFT often gives a metal weak moments that the real one lacks, so this one's may not be real."]}, "run_times": {"this_property": ["r²SCAN single point (6 atoms, 144 k-points, spin-polarised, light settings): 18 s on 4 vCPUs (Intel Xeon).", "r²SCAN single point with exchange couplings (6 atoms, 972 k-points, spin-polarised): 12 min on 16 vCPUs (Intel Xeon).", "UppASD, classical Heisenberg Monte Carlo temperature scan with the model's ground state and spin waves (4 spins and 4,472 couplings per cell, supercells of some thousands of spins): 5.8 min on 4 vCPUs (Intel Xeon).", "Together these used 3.6 vCPU-hours."]}}